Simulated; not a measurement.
{"formula": "Ag2GaAlS4", "space_group": "I-4", "property": "point defect", "of": {"defect": "Mg on Ga's site"}, "method": {"name": "r²SCAN supercell at one k-point, searched from several starting structures in PBEsol, corrected for its size, and set against HSE06's band edges", "program": "VASP 6.6.1, with our DFT code for the band edges and the permittivity, and pydefect 0.10.1 for the correction", "known_error": "Twenty-four acceptors' levels were 0.26 eV from measured ones on average, and mostly too deep, and localised holes were up to 0.8 eV too deep; formation energies were 0.5 eV off for Schottky and Frenkel pairs, nearly all in halides, and a like calculation of neutral oxygen vacancies was 0.8 eV off."}, "notes": ["Charges from +1 to −1 were calculated, in a supercell of 48 atoms whose images lie 10.5 Å apart. There, at one mean-value k-point, away from Γ, VASP relaxed seven defect structures with PBEsol, and then, with r²SCAN, the best at each charge that the defect held. A relaxation stops, often at its first step in the second functional, once it is predicted to gain under 4 meV more in the first or 8 meV in the second, and that gain is counted. One that runs out of steps may have up to 50 meV left. The size correction (after Kumagai and Oba) uses a static permittivity of 8.2 to 8.3 by axis.", "The remaining notes are on the crystal's structure and ground state.", "r²SCAN puts Cu's and Ag's filled d levels too high, so such a compound's gap is typically 0.6 to 1.1 eV too narrow, and can close."], "caution": "Some of these results are doubtful; see the notes after them.", "structure": {"cell": {"a": 5.745, "c": 10.36}, "sites": [["Ag", "2a", 0, 0, 0], ["Ag", "2c", 0, 0.5, 0.25], ["Ga", "2b", 0, 0, 0.5], ["Al", "2d", 0, 0.5, 0.75], ["S", "8g", 0.2078, 0.2514, 0.6262]], "relaxed_in": "r²SCAN", "starting_structure": "a calculated one from the Open Quantum Materials Database"}, "values": {"host_band_gap_eV": 2.71, "stable_charges": [0, -1], "further_charges_may_be_stable": true, "transition_levels": [{"charges": "0/-1", "above_valence_band_eV": 0.6, "below_conduction_band_eV": 2.11, "kind": "hole localised at the defect"}], "formation_energy_with_fermi_level_at_valence_band_top_eV": {"0": 0.87, "-1": 1.47}, "formation_energy_with_fermi_level_in_mid_gap_eV": 0.12, "growth_for_these_energies": {"favours_the_defect": "most", "chemical_potentials_from_elements_at_0_K_eV": {"Mg": -3.32, "Ga": -2.29}, "in_equilibrium_with": ["solid AgAlS₂ from the Materials Project", "solid AgS₂ (structure by analogy)", "solid Ag₂S from the Materials Project", "solid MgS from the Materials Project"]}, "unpaired_electrons": {"0": 1, "-1": 0}}, "ground_state": {"method": "r²SCAN", "program": "our DFT code", "energy_above_hull_meV_per_atom": 1, "magnetic_order": "none"}, "notes_on_the_results": {"notes": ["Aligned by the mean electrostatic potential, HSE06's valence-band top lies 0.52 eV below r²SCAN's, and its conduction-band bottom 0.17 eV above r²SCAN's, whose gap is 2.02 eV with the supercell's settings. Unless it is said below, a deep level stays put while those edges move, so its depth changes by that edge's shift.", "At the level (0/−1) the hole is localised on and around one Ag (one with 4 S neighbours). Its energy is taken from the orbital that it empties, in the distorted cell with that orbital filled, since r²SCAN would spread it out, and moves with the valence-band top from r²SCAN to HSE06. In our tests holes that spread this far over their neighbours came out 0.2 to 0.3 eV too deep in a cell of the usual size. It isn't known whether the defect can turn positive, since no starting structure put a second hole into the first one's distortion.", "At a charge of −1, it has 4 S at 2.39 Å, where Ga had 4 S at 2.28 Å. At a charge of 0 the defect has the localised hole. 25% of its orbital is on one Ag, with 21% in all on two S and 9% on another Ag nearby. The first Ag's 4 bonds to S, of 2.53 to 2.58 Å, shorten by between 0.00 and 0.05 Å.", "These energies put the crystal 1 meV per atom above its competing phases of other formulas, which is within the functional's error, so it is taken as level with them, which narrows the chemical potentials' range or fixes them.", "The following capture's numbers are only for information, and aren't settled, since the carrier is loosely trapped, and in GaN such a one's emission came out 0.8 eV too low. At a charge of 0 the defect can capture an electron from the conduction-band bottom, which frees 2.11 eV. The atoms then move, by 2.0 amu^½ Å in mass-weighted distance, and give 0.15 eV to phonons, so the emission peaks at 1.96 eV. Of that relaxation, 0.08 eV is the correction for the cell's size, mostly for the ions' polarisation beyond it. The motion and its forces are only those within the cell. They relax too little within the cell for the phonons' energy to be told from noise, but by a classical estimate the band is 0.21 eV wide at half its height at 300 K. As it came, that energy is 39 meV, for a Huang–Rhys factor of 3.9, which is only for information. The two states' parabolas cross 6.3 eV up, which is the classical barrier to capture without light. Any error in HSE06's gap passes into these energies.", "With the Fermi level less than 1.24 eV below the conduction-band bottom its energy is below zero, so it would form until it had pushed the Fermi level back.", "Only the nearest neighbours are listed, so longer bonds may be left out. HSE06 often makes so wide a gap too narrow, by a few tenths of an eV or, in the widest, by over 2 eV, so levels may lie further from one edge or both than is given, and one just inside the true gap may be missed. The edges' error also passes into the formation energies of charged states, and of those with a shallow or localised carrier."]}, "run_times": {"this_property": ["Our DFT code, r²SCAN single point (8 atoms, 4×4×4 k-mesh): 5 s on 4 vCPUs (Intel Xeon 6975P-C).", "Our DFT code, HSE06 single point with band energies (8 atoms, 4×4×4 k-mesh, bands at 2 k-points): 46 s on 16 vCPUs (AMD EPYC).", "Our DFT code, r²SCAN single point with band energies (8 atoms, 5×5×5 k-mesh, bands at 4 k-points): 10 s on 4 vCPUs (AMD EPYC).", "Our DFT code, r²SCAN DFPT Γ-point phonons, permittivity and Born charges with their ground state (8 atoms, 5×5×5 k-mesh, further k-points of its own for the field's response): 37 s on 16 vCPUs (AMD EPYC).", "pydefect, finite-size charge corrections, 11 runs: 2 s each on 4 vCPUs, summing to 22 s.", "Its runs, timed or not, include those on the perfect crystal, and any on an element, but not those behind its hull of competing phases."]}}